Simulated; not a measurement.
{"formula": "Rb2Cr2TiSe6", "space_group": "C2/m", "property": "effective masses", "method": {"name": "r²SCAN+rVV10 without spin–orbit coupling or phonons, as the bare bands' conductivity masses, averaged over each edge's carriers at 300 K", "program": "The DFT code and BoltzTraP2 26.3.1", "known_error": "We have no test on magnets, whose masses depend strongly on the functional."}, "notes": ["A carrier's mass is the harmonic mean over directions.", "The distance to the next band is the least at one k-point, among the states within 0.1 eV of the edge.", "A density-of-states mass is that of one band with both spins which would hold as many carriers.", "The moments are held in their order, which a real crystal may have lost at 300 K. Another order, even of nearly the same energy, can halve or double a heavy mass.", "Coordinates of k are in the reciprocal axes of the conventional cell.", "The remaining notes are on the crystal's structure and ground state.", "Without a U, the gap in r²SCAN+rVV10 of a compound with moments on an open d shell can be several times too narrow.", "r²SCAN+rVV10 can choose the wrong magnetic order, or give one to a crystal that really has none."], "caution": "Some of these results are doubtful; see the notes after them.", "structure": {"cell": {"a": 6.401, "b": 11.102, "c": 8.275, "beta": 104.8}, "sites": [["Rb", "4g", 0, 0.1656, 0], ["Cr", "4h", 0, 0.3325, 0.5], ["Ti", "2c", 0, 0, 0.5], ["Se", "4i", 0.2802, 0, 0.3234], ["Se", "8j", 0.2275, 0.1663, 0.6764]], "relaxed_in": "r²SCAN+rVV10", "starting_structure": "a calculated one from the Alexandria database"}, "values": {"electron_mass_mₑ": 2.4, "electron_masses_by_direction_mₑ": {"along a": 1.7, "along b": 1.8, "normal to the ab plane": 12}, "electron_density_of_states_mass_mₑ": 4.7, "effective_density_of_conduction_states_at_300_K_per_cm3": 2.5e+20, "conduction_bottom_at": "zone-boundary point k = (0.5, 0.5, −0.5)", "distance_to_the_next_conduction_band_of_its_spin_eV": 0.01, "distance_to_the_conduction_bottom_of_the_other_spin_eV": 0.04, "hole_mass_mₑ": 0.98, "hole_masses_by_direction_mₑ": {"along a": 0.64, "along b": 0.68, "normal to the ab plane": 23}, "hole_density_of_states_mass_mₑ": 1.5, "effective_density_of_valence_states_at_300_K_per_cm3": 4.6e+19, "valence_top_at": "Γ", "distance_to_the_next_valence_band_of_its_spin_eV": 0.0, "distance_to_the_valence_top_of_the_other_spin_eV": 0.07}, "ground_state": {"method": "r²SCAN+rVV10", "program": "dft", "energy_above_hull_meV_per_atom": 14, "magnetic_order": "ferromagnetic", "kind_of_order_is_decided_in_this_method": false}, "notes_on_the_results": {"notes": ["HSE06 puts the conduction bottom at zone-boundary point k = (0, 1, 0), so the electrons' masses may differ from these.", "The gap of these bands, 0.72 eV, is well under HSE06's, 1.24, but HSE06 can overstate the gaps of such compounds, so either may be the nearer.", "The remaining notes are on the crystal's structure and ground state.", "The magnetic order is undecided, since the lowest states are too close to rank with confidence."]}, "run_times": {"this_property": ["r²SCAN+rVV10 single point with band energies, 5 runs (11 atoms, 144 k-points, spin-polarised): from 18 s (bands at 72 k-points) to 87 s (bands at 320 k-points) on 16 vCPUs, summing to 4.1 min.", "BoltzTraP2, band interpolation and Boltzmann transport (11 atoms, 10 bands, 588 irreducible k-points): 8 s on 4 vCPUs (Intel Xeon).", "Together these used 66 vCPU-minutes."]}}